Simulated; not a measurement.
{"formula": "NaBi2Cl7", "space_group": "P-1", "property": "orbital make-up of the electronic states", "method": {"name": "r²SCAN+rVV10, with Löwdin's projections of the states", "program": "our DFT code", "known_error": "In our tests on 61 crystals, our DFT code and VASP agreed within 0.05 eV on a centre and 1 point on a share nine times in ten, but another choice of orbitals often changes a share by 10 to 60% of itself, and typically moves a centre by 0.1 eV, or by 0.3 for an early metal's d and 0.7 for a metal's p."}, "notes": ["Our DFT code projects the states on free atoms' orbitals, made orthogonal by Löwdin's method, and our own script averages over energy, so counts and shares are approximate.", "A shell's centre is the mean energy of the middle 80% of its filled states, over all its element's atoms, and its marks are the means around their 10% and 90% points. Its count includes its share of the bonds, so a formally empty shell has one too.", "Energies are from the valence-band top, and states are counted down to −17 eV. A shell may have gaps between its marks, so its centre is a mean and needn't be a level. Weight in a distant band can pull a mark far out, and the centre too.", "The shares of the highest filled and the lowest empty state are means over any states that are degenerate with them. Those within 0.3 eV can differ, since a flatter band nearby can outweigh that state.", "The rest of the states lies in shells that aren't named, such as most elements' outer s, or in no orbital, as between the atoms. Most metals' empty p shells aren't projected on, so their neighbours' counts and shares take in part of that weight.", "These states are calculated without spin–orbit coupling, which would split Bi 6p.", "The remaining notes are on the crystal's structure and ground state.", "Without spin–orbit coupling, the gap in r²SCAN+rVV10 of a compound of Pb, Bi or Po can be far wider than the real one, as it is in PbTe and Bi₂Te₃.", "With spin–orbit coupling a gap in r²SCAN+rVV10 is usually too narrow, so it needn't be nearer the real one than the gap without."], "values": {"filled_shells": {"Bi 6s": {"electrons_per_atom": 2.0, "centre_eV": -8.73, "lower_mark_eV": -12.6, "upper_mark_eV": -1.8}, "Bi 6p": {"electrons_per_atom": 1.8, "centre_eV": null, "lower_mark_eV": null, "upper_mark_eV": -2.0}, "Cl 3p": {"electrons_per_atom": 5.5, "centre_eV": -1.51, "lower_mark_eV": -3.3, "upper_mark_eV": -0.4}}, "shares_within_0.3_eV_of_the_valence_band_top_percent": {"Cl 3p": 89, "Bi 6s": 9, "Bi 6p": 1, "the rest": 1}, "shares_within_0.3_eV_of_the_conduction_band_bottom_percent": {"Bi 6p": 69, "Cl 3p": 19, "the rest": 12}, "shares_of_the_highest_filled_state_percent": {"Cl 3p": 88, "Bi 6s": 10, "Bi 6p": 1}, "shares_of_the_lowest_empty_state_percent": {"Bi 6p": 69, "Cl 3p": 16, "the rest": 15}}, "structure": {"cell": {"a": 6.864, "b": 8.478, "c": 10.557, "alpha": 75.06, "beta": 72.52, "gamma": 73.3}, "sites": [["Na", "2i", 0.0751, 0.1409, 0.1037], ["Bi", "2i", 0.3181, 0.6261, 0.1624], ["Bi", "2i", 0.4178, 0.2489, 0.5388], ["Cl", "2i", 0.0899, 0.2585, 0.7971], ["Cl", "2i", 0.1627, 0.3496, 0.3789], ["Cl", "2i", 0.2607, 0.4395, 0.0064], ["Cl", "2i", 0.28, 0.9517, 0.6131], ["Cl", "2i", 0.2999, 0.8706, 0.9571], ["Cl", "2i", 0.2991, 0.8783, 0.287], ["Cl", "2i", 0.3632, 0.5435, 0.6534]], "relaxed_in": "r²SCAN+rVV10", "starting_structure": "a calculated one from the Open Quantum Materials Database"}, "ground_state": {"method": "r²SCAN+rVV10", "program": "our DFT code", "energy_above_hull_meV_per_atom": 26, "magnetic_order": "none"}, "notes_on_the_results": {"notes": ["Part of Bi 6p lies far down, among the s bands, which pull its lower mark down to −14.0 eV, and can pull its centre too, which comes out at −4.43 eV, so neither is given as a value."]}, "run_times": {"this_property": ["Our DFT code, r²SCAN+rVV10 single point with density of states (20 atoms, 48 k-points, 378-point k-mesh for the density of states): 69 s on 16 vCPUs (AMD EPYC)."]}}